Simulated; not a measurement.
{"formula": "Ca2MgCu3", "space_group": "R-3m", "property": "Bader charges", "method": {"name": "r²SCAN, with Bader's analysis of the density", "program": "our DFT code", "known_error": "In our tests on over 100 crystals, our DFT code's and VASP's mean charges of an element differed by 0.01 e in the median, and by about 0.3 e at most, in perchlorates, where our DFT code's match a calculation with all the electrons."}, "notes": ["A Bader charge is not an oxidation state: in a salt it's usually smaller, and in an alloy it also counts how the atoms share the space.", "Our own script averages the atoms' charges, and gives any maximum of the density on a bond between two like atoms of a non-metal or metalloid to those atoms.", "Electrons between the atoms, as in an electride, count as an atom's unless the density has a maximum there."], "structure": {"cell": {"a": 5.534, "c": 13.126}, "sites": [["Ca", "6c", 0, 0, 0.3767], ["Mg", "3a", 0, 0, 0], ["Cu", "9d", 0.5, 0, 0.5]], "relaxed_in": "r²SCAN", "starting_structure": "a calculated one from the Alexandria database"}, "values": {"mean_charges_e": {"Ca": 1.27, "Mg": 1.18, "Cu": -1.24}, "mean_basin_volumes_Å3": {"Ca": 14.8, "Mg": 9.4, "Cu": 25.7}}, "ground_state": {"method": "r²SCAN", "program": "our DFT code", "energy_above_hull_meV_per_atom": 93, "magnetic_order": "none"}, "run_times": {"this_property": ["Our DFT code, r²SCAN single point with Bader charges (6 atoms, 9×9×9 k-mesh): 18 s on 4 vCPUs (AMD EPYC)."]}}